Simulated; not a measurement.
{"formula": "Lu2Cr2C3", "space_group": "C2/m", "property": "surface energy and work function", "of": {"face": "(0 0 1)", "termination": "Lu, with C at 0.41 Å beneath it as cut"}, "method": {"name": "r²SCAN on a slab", "program": "dft", "known_error": "In our r²SCAN tests on four faces of Fe and Ni, work functions were 0.25 to 1.0 eV too low, and Fe's mean surface energy matched measurement; other magnets' are untested."}, "notes": ["The slab was started in the crystal's magnetic order, and no other was tried at the face.", "The surface stress is rough: in our test on one face of a metal, it went from 0.8 to 1.9 N/m with the mesh and the thickness.", "The moments are sizes, for each element's outermost atoms, however deep those lie. Each is within a sphere whose radius is about 0.4 of its atom's shortest bond, so a change in that bond at the face changes the value by that alone.", "The cut breaks 17.5 Lu–Lu (3.41 to 3.46 Å) and 11.6 Lu–C (2.36 Å) bonds per nm², for the two new faces together.", "The slab is bare and stoichiometric. A learned potential (PET-OMat) chose its cut and starting positions, from which r²SCAN relaxed it. A reconstruction may have been missed, and no other thickness was tried.", "The remaining notes are on the crystal's structure and ground state.", "r²SCAN can give a metal moments that are too large, or that the real one lacks, and can choose the wrong order."], "values": {"surface_energy_J_per_m2": 1.77, "work_function_eV": 2.98, "tensile_surface_stress_averaged_over_directions_N_per_m": 2.2, "outer_atoms_move_out_from_slab_middle_A": {"Lu": -0.07}, "moment_within_spheres_of_topmost_atoms_μB": {"Cr": 0.41}, "their_moment_within_spheres_in_the_crystal_μB": {"Cr": 0.73}}, "structure": {"cell": {"a": 10.391, "b": 3.307, "c": 5.404, "beta": 106.65}, "sites": [["Lu", "4i", 0.3912, 0, 0.6838], ["Cr", "4i", 0.1543, 0, 0.8827], ["C", "2a", 0, 0, 0], ["C", "4i", 0.2815, 0, 0.2364]], "relaxed_in": "r²SCAN", "starting_structure": "a calculated one from the Materials Project", "slab": {"atoms": 28, "thickness_A": 10.4, "surface_cell": {"a": 3.31, "b": 10.39, "gamma": 90.0}}}, "ground_state": {"method": "r²SCAN", "program": "dft", "energy_above_hull_meV_per_atom": 0, "magnetic_order": "antiferromagnetic"}, "run_times": {"this_property": ["The learned potential PET-OMat, first guess at the structure, which DFT may not use (14 atoms): 10 s on 4 vCPUs (AMD EPYC).", "The learned potential PET-OMat, screening and relaxations of candidate slabs, 3 runs (at most 96 atoms): from 42 s to 3.1 min (both of those: 1 face) on 16 vCPUs (Intel Xeon), summing to 6.7 min.", "r²SCAN relaxation in a fixed cell, 4 runs (spin-polarised, cell with vacuum): from 46 s (28 atoms, 44 k-points, 6 steps) to 6.8 min (28 atoms, 77 k-points, 8 steps) on 16 vCPUs (AMD EPYC), summing to 15 min.", "r²SCAN single point, 8 runs (spin-polarised): from 48 s (14 atoms, 1,360 k-points) to 3.9 min (56 atoms, 90 k-points, cell with vacuum) on 16 vCPUs (AMD EPYC), summing to 16 min.", "Together these used 10 vCPU-hours.", "These runs were for 4 cuts of its faces together."]}}